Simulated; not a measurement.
{"formula": "RbZnSnCl5", "space_group": "C2/c", "property": "electric field gradients and quadrupole couplings", "method": {"name": "r²SCAN+rVV10", "program": "dft", "known_error": "In our tests on 74 crystals, 83 quadrupole couplings of various elements lay typically 10% from the measured ones, and within 25% four times in five, though small ones can be far off."}, "notes": ["The gradients are for atoms at rest. Vzz is the tensor's principal value of largest size. A coupling is the size of eQVzz/h, for the isotope's tabulated quadrupole moment Q (Stone, IAEA, INDC(NDS)-0833, 2021). A site's number counts its element's sites in the structure's order.", "Spin–orbit coupling is left out, which can move the gradients at and beside Sn. In our tests it moved some heavy elements' by next to nothing, and Bi's in Bi₂Se₃ by over half.", "The remaining notes are on the crystal's structure and ground state.", "The gap of a halide in r²SCAN+rVV10 is typically 25 to 35% too narrow, by our tests."], "values": {"sites": {"Rb": {"Vzz_1e21_V_per_m2": 4.27, "asymmetry": 0.48, "isotope": "87Rb", "quadrupole_coupling_size_MHz": 13.8, "highest_NQR_line_MHz": 7.15}, "Zn": {"Vzz_1e21_V_per_m2": -1.4, "asymmetry": 0.77, "isotope": "67Zn", "quadrupole_coupling_size_MHz": 4.14, "highest_NQR_line_MHz": 1.14}, "Sn": {"Vzz_1e21_V_per_m2": -10.2, "asymmetry": 0.16}, "Cl1": {"Vzz_1e21_V_per_m2": 6.83, "asymmetry": 0.65, "Vzz_axis": "along c", "isotope": "35Cl", "quadrupole_coupling_size_MHz": 13.5, "highest_NQR_line_MHz": 7.2}, "Cl2": {"Vzz_1e21_V_per_m2": 10.6, "asymmetry": 0.46, "Vzz_axis": "at 14° to its shortest bond (to Zn)", "isotope": "35Cl", "quadrupole_coupling_size_MHz": 21.0, "highest_NQR_line_MHz": 10.9}, "Cl3": {"Vzz_1e21_V_per_m2": 10.9, "asymmetry": 0.33, "Vzz_axis": "at 12° to its shortest bond (to Zn)", "isotope": "35Cl", "quadrupole_coupling_size_MHz": 21.5, "highest_NQR_line_MHz": 11.0}}}, "structure": {"cell": {"a": 8.986, "b": 12.256, "c": 9.641, "beta": 113.86}, "sites": [["Rb", "4e", 0, 0.3567, 0.25], ["Zn", "4e", 0, 0.6866, 0.25], ["Sn", "4a", 0, 0, 0], ["Cl", "4e", 0, 0.0998, 0.25], ["Cl", "8f", 0.1211, 0.2119, 0.6291], ["Cl", "8f", 0.1741, 0.422, 0.9396]], "relaxed_in": "r²SCAN+rVV10", "starting_structure": "a calculated one from the Alexandria database"}, "ground_state": {"method": "r²SCAN+rVV10", "program": "dft", "energy_above_hull_meV_per_atom": 50, "magnetic_order": "none"}, "notes_on_the_results": {"notes": ["By Löwdin's projections, Cl1's p orbital along the axis of Vzz holds 1.72 electrons, and the two across it 1.90 each on average; Cl2's p orbital along the axis of Vzz holds 1.78 electrons, and the two across it 1.92 each on average; Cl3's p orbital along the axis of Vzz holds 1.77 electrons, and the two across it 1.93 each on average. These counts move charge from anions to cations, so they compare only between sites with like neighbours, and to about 0.03 electron. In our tests an imbalance of under 0.2 electron followed the gradient poorly."]}, "run_times": {"this_property": ["r²SCAN+rVV10 single point with electric field gradients (16 atoms, 84 k-points): 17 s on 16 vCPUs (Intel Xeon).", "r²SCAN+rVV10 single point (16 atoms, 84 k-points): 9 s on 16 vCPUs (AMD EPYC).", "Together these used 6.9 vCPU-minutes."]}}